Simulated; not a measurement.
{"formula": "Rb3Ce2AcTe6", "space_group": "C2/m", "property": "magnetic ground state among collinear orders", "method": {"name": "r²SCAN+rVV10", "program": "dft", "known_error": "On compounds of Ce, Yb and the actinides in our tests, it told rightly whether a magnet has a net moment or is an antiferromagnet in 29 of 41, and gave moments to 30 of 43 that have no magnetic order."}, "notes": ["The moments are spins alone, and a site's is that within a sphere whose radius is about 0.4 of its atom's shortest bond.", "The values with spin–orbit coupling rest on a further run, with no atom moved and the spins started along c. All the others leave it out. A small change in Ce's spin doesn't show that the coupling matters little.", "r²SCAN leaves the 4f electron of trivalent Ce at the Fermi level, which can make an insulator a metal. A partly filled 4f shell has several states in r²SCAN, and a calculation can end in one that is up to 0.1 eV per atom above the lowest.", "The moment on Ce is the spin alone, without the orbital moment, which opposes the spin and is usually larger."], "caution": "Some of these results are doubtful; see the notes after them.", "structure": {"cell": {"a": 8.195, "b": 14.195, "c": 8.854, "beta": 107.99}, "sites": [["Rb", "2a", 0, 0, 0], ["Rb", "4g", 0, 0.3358, 0], ["Ce", "4h", 0, 0.167, 0.5], ["Ac", "2d", 0, 0.5, 0.5], ["Te", "4i", 0.2272, 0, 0.7102], ["Te", "8j", 0.2419, 0.3286, 0.7111]], "relaxed_in": "r²SCAN+rVV10", "starting_structure": "a calculated one from the Alexandria database"}, "values": {"magnetic_order": "antiferromagnetic", "kind_of_order_is_decided_in_this_method": true, "net_moment_μB_per_formula_unit": 0.0, "site_moments_μB": {"Ce": [1.05, -1.05]}, "with_spin_orbit": {"sizes_of_spin_moments_μB": {"Ce": 1.04}}, "without_it_on_the_same_k_points": {"sizes_of_spin_moments_μB": {"Ce": 1.05}}, "list_of_orders": [{"order": "spins opposed in all of the Ce–Ce pairs at 4.73 Å and none at 8.85 Å", "energy_meV_per_magnetic_atom": -0.9}, {"order": "the ground state's order (spins opposed in all of the Ce–Ce pairs at 4.73 Å and all at 8.85 Å)", "energy_meV_per_magnetic_atom": -0.9}, {"order": "spins opposed in 2/3 of the Ce–Ce pairs at 4.73 Å and none at 8.85 Å", "energy_meV_per_magnetic_atom": -0.5}, {"order": "spins opposed in 2/3 of the Ce–Ce pairs at 4.73 Å and all at 8.85 Å", "energy_meV_per_magnetic_atom": -0.5}, {"order": "parallel spins", "energy_meV_per_magnetic_atom": 0}]}, "ground_state": {"method": "r²SCAN+rVV10", "program": "dft", "energy_above_hull_meV_per_atom": 3}, "notes_on_the_results": {"notes": ["By their coarse meshes of k-points, the list's energies can be several meV off.", "The lowest orders that were compared lie within 1 meV per magnetic atom of each other, so in this method the crystal would order only below about 10 K, if at all, unless other pairs of spins couple more strongly.", "Spins are opposed in all of the Ce–Ce pairs at 4.73 Å. The spins form alternating (010) layers, 2.4 to 4.7 Å apart.", "This is the lowest state found from 11 collinear starts. The list's distances and energies, per Ce, are from rougher runs with fewer k-points, on the structure relaxed from parallel spins. With the full k-points, and relaxed only where that promised a gain, this state lies 0.9 meV per Ce below parallel spins. Relaxing this order promised next to no gain, so its structure is the one to which the parallel start relaxed. The list leaves out further states, from −0.5 up.", "Beside the open 4f shell of trivalent Ce, the gap in r²SCAN+rVV10 usually opens at the 4f levels, and one of this size was typically a third of HSE06's in our tests."]}}